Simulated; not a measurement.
{"material": "amorphous Ti₀.₈Mg₀.₂O₁.₈ on GaN", "family": "amorphous insulators on GaN and silicon carbide", "design": {"channel": "GaN", "host": "Ti", "guest": "Mg", "share": 0.2, "nitrogen": 0}, "what": "one periodic stack of amorphous Ti₀.₈Mg₀.₂O₁.₈ and GaN(0001), with two interfaces", "formula": "Ga120Mg8Ti32H18N120O81", "method": "Quenched from the melt with the learned potential PET-MAD, and partly relaxed in r²SCAN with the channel's inner planes held. The barriers use this stack's line-up, HSE06 edges for the channel, and dielectric-dependent PBE0 edges for the vibrating glass. The channel is two mirrored halves, whose backs are capped with hydrogen and face each other across a gap.", "check_against_measurements": {"summary": "Barriers for holes were compared with 18 photoemission values from three groups, mostly of simple oxides on GaN. A change of insulator within one group's values was 0.63 eV off, against 1.03 eV for predicting no change, but among the metal oxides alone it was hardly better than predicting no change. Barriers for electrons failed the same check (1.6 eV off, no better than no change), and oxynitrides, the interface's own dipole and the other properties are unchecked.", "properties": {"barrier for holes": {"bar": "missed, with an error in a change of 0.63 eV, where 0.5 was allowed and predicting no change gives 1.03", "least_change_taken_as_resolved": "0.65 eV"}}, "failed": {"barrier for electrons": "an error in a change of 1.63 eV, against a bar of 0.50 and 1.60 for predicting no change"}}, "known_limit": "Against 12 measured cases on GaN and SiC, ten of this method's conduction edges were within about 0.8 eV, as often high as low. MgO's was about 3 eV too low, and that of an oxide of Al and Ti 1.5 eV too high. So a change in the barrier for electrons between insulators was no better than predicting none.", "caveats": ["By our own rule, a cell is partly crystallised if its cations' strongest Bragg peak is over half a perfect crystal's. Glassy ones have 0.15 to 0.4 of it, and some lie between.", "The hybrid's gaps of these glasses can miss those of real films by about 2 eV either way. Silica's is 9.9 eV against a measured 8.9 (Afanas'ev and Stesmans, 2000), and MgO's barriers on GaN are 2.3 eV for holes and 0.1 for electrons, against a measured 1.2 and 2.8 (Supardan and colleagues, 2019)."], "against_photoemission": "This very pair wasn't compared. In the check's TiO₂ on GaN, the insulator's conduction edge over the channel's valence edge is 0.53 eV above one group's measured value, and the barrier for holes is 0.34 eV above one group's measured value. This design may miss by another amount.", "quench_ps": 14.1, "partly_crystallised": false, "strongest_bragg_peak_of_the_cations": 0.257, "barriers_ev": {"electrons": 0.738, "holes": 1.06}, "r2scan_gap_at_one_k_point_ev": 2.182, "largest_force_left_ev_angstrom": 0.087, "structure_from_learned_potential": {"lattice_angstrom": [[9.567, 5.524, 0.0], [-9.567, 5.524, 0.0], [0.0, 0.0, 45.982]], "sites_fractional": [["Ga", 0.9977, 0.5016, 0.6104], ["Ga", 0.1592, 0.8294, 0.6094], ["Ga", 0.9962, 0.9952, 0.6098], ["Ga", 0.1646, 0.3351, 0.6096], ["Ga", 0.333, 0.6676, 0.6083], ["Ga", 0.3303, 0.1663, 0.6103], ["Ga", 0.4963, 0.4981, 0.6084], ["Ga", 0.674, 0.8319, 0.612], ["Ga", 0.4999, 0.0011, 0.6093], ["Ga", 0.666, 0.336, 0.6115], ["Ga", 0.8302, 0.6729, 0.6122], ["Ga", 0.8298, 0.1606, 0.6115], ["N", 0.1652, 0.6659, 0.5957], ["N", 0.3294, 0.9981, 0.5974], ["N", 0.1665, 0.1693, 0.596], ["N", 0.3301, 0.4987, 0.5952], ["N", 0.5009, 0.8352, 0.5961], ["N", 0.4979, 0.3312, 0.5963], ["N", 0.6628, 0.6633, 0.5959], ["N", 0.8328, 0.0011, 0.5952], ["N", 0.6676, 0.17, 0.5969], ["N", 0.8315, 0.5012, 0.5969], ["N", 0.9971, 0.8314, 0.5949], ["N", 0.9952, 0.3319, 0.5977], ["Ga", 0.1662, 0.6664, 0.5535], ["Ga", 0.3326, 0.9996, 0.5541], ["Ga", 0.1666, 0.1669, 0.5538], ["Ga", 0.3329, 0.4996, 0.5532], ["Ga", 0.5009, 0.8338, 0.5539], ["Ga", 0.5001, 0.333, 0.5539], ["Ga", 0.6672, 0.6671, 0.5539], ["Ga", 0.833, 0.9999, 0.5537], ["Ga", 0.6676, 0.1677, 0.5542], ["Ga", 0.8329, 0.5004, 0.5545], ["Ga", 0.9989, 0.8328, 0.5534], ["Ga", 0.9988, 0.3327, 0.5544], ["N", 0.0, 0.5, 0.5398], ["N", 0.1667, 0.8333, 0.5398], ["N", 0.0, 0.0, 0.5398], ["N", 0.1667, 0.3333, 0.5398], ["N", 0.3333, 0.6667, 0.5398], ["N", 0.3333, 0.1667, 0.5398], ["N", 0.5, 0.5, 0.5398], ["N", 0.6667, 0.8333, 0.5398], ["N", 0.5, 0.0, 0.5398], ["N", 0.6667, 0.3333, 0.5398], ["N", 0.8333, 0.6667, 0.5398], ["N", 0.8333, 0.1667, 0.5398], ["Ga", 0.0, 0.5, 0.4972], ["Ga", 0.1667, 0.8333, 0.4972], ["Ga", 0.0, 0.0, 0.4972], ["Ga", 0.1667, 0.3333, 0.4972], ["Ga", 0.3333, 0.6667, 0.4972], ["Ga", 0.3333, 0.1667, 0.4972], ["Ga", 0.5, 0.5, 0.4972], ["Ga", 0.6667, 0.8333, 0.4972], ["Ga", 0.5, 0.0, 0.4972], ["Ga", 0.6667, 0.3333, 0.4972], ["Ga", 0.8333, 0.6667, 0.4972], ["Ga", 0.8333, 0.1667, 0.4972], ["N", 0.1667, 0.6667, 0.4833], ["N", 0.3333, 1.0, 0.4833], ["N", 0.1667, 0.1667, 0.4833], ["N", 0.3333, 0.5, 0.4833], ["N", 0.5, 0.8333, 0.4833], ["N", 0.5, 0.3333, 0.4833], ["N", 0.6667, 0.6667, 0.4833], ["N", 0.8333, 1.0, 0.4833], ["N", 0.6667, 0.1667, 0.4833], ["N", 0.8333, 0.5, 0.4833], ["N", 0.0, 0.8333, 0.4833], ["N", 1.0, 0.3333, 0.4833], ["Ga", 0.1667, 0.6667, 0.4407], ["Ga", 0.3333, 1.0, 0.4407], ["Ga", 0.1667, 0.1667, 0.4407], ["Ga", 0.3333, 0.5, 0.4407], ["Ga", 0.5, 0.8333, 0.4407], ["Ga", 0.5, 0.3333, 0.4407], ["Ga", 0.6667, 0.6667, 0.4407], ["Ga", 0.8333, 1.0, 0.4407], ["Ga", 0.6667, 0.1667, 0.4407], ["Ga", 0.8333, 0.5, 0.4407], ["Ga", 0.0, 0.8333, 0.4407], ["Ga", 1.0, 0.3333, 0.4407], ["N", 0.0, 0.5, 0.4268], ["N", 0.1667, 0.8333, 0.4268], ["N", 0.0, 0.0, 0.4268], ["N", 0.1667, 0.3333, 0.4268], ["N", 0.3333, 0.6667, 0.4268], ["N", 0.3333, 0.1667, 0.4268], ["N", 0.5, 0.5, 0.4268], ["N", 0.6667, 0.8333, 0.4268], ["N", 0.5, 0.0, 0.4268], ["N", 0.6667, 0.3333, 0.4268], ["N", 0.8333, 0.6667, 0.4268], ["N", 0.8333, 0.1667, 0.4268], ["Ga", 0.0, 0.5, 0.3843], ["Ga", 0.1667, 0.8333, 0.3843], ["Ga", 0.0, 0.0, 0.3843], ["Ga", 0.1667, 0.3333, 0.3843], ["Ga", 0.3333, 0.6667, 0.3843], ["Ga", 0.3333, 0.1667, 0.3843], ["Ga", 0.5, 0.5, 0.3843], ["Ga", 0.6667, 0.8333, 0.3843], ["Ga", 0.5, 0.0, 0.3843], ["Ga", 0.6667, 0.3333, 0.3843], ["Ga", 0.8333, 0.6667, 0.3843], ["Ga", 0.8333, 0.1667, 0.3843], ["N", 0.1667, 0.6667, 0.3703], ["N", 0.3333, 1.0, 0.3703], ["N", 0.1667, 0.1667, 0.3703], ["N", 0.3333, 0.5, 0.3703], ["N", 0.5, 0.8333, 0.3703], ["N", 0.5, 0.3333, 0.3703], ["N", 0.6667, 0.6667, 0.3703], ["N", 0.8333, 1.0, 0.3703], ["N", 0.6667, 0.1667, 0.3703], ["N", 0.8333, 0.5, 0.3703], ["N", 0.0, 0.8333, 0.3703], ["N", 1.0, 0.3333, 0.3703], ["H", 0.3333, 1.0, 0.3482], ["H", 0.1667, 0.1667, 0.3482], ["H", 0.3333, 0.5, 0.3482], ["H", 0.5, 0.8333, 0.3482], ["H", 0.6667, 0.6667, 0.3482], ["H", 0.6667, 0.1667, 0.3482], ["H", 0.8333, 0.5, 0.3482], ["H", 0.0, 0.8333, 0.3482], ["H", 1.0, 0.3333, 0.3482], ["Ga", 0.0027, 0.5054, 0.0014], ["Ga", 0.172, 0.8333, 0.9992], ["Ga", 0.0035, 0.0048, 0.0012], ["Ga", 0.1683, 0.3352, 0.0019], ["Ga", 0.3361, 0.6668, 0.0023], ["Ga", 0.3311, 0.1685, 0.9996], ["Ga", 0.4997, 0.5016, 0.9991], ["Ga", 0.6699, 0.8373, 0.0007], ["Ga", 0.5056, 0.0072, 0.9983], ["Ga", 0.6686, 0.3374, 0.0018], ["Ga", 0.8393, 0.6742, 0.9998], ["Ga", 0.8357, 0.1733, 0.0014], ["N", 0.1695, 0.6681, 0.0149], ["N", 0.3364, 0.0025, 0.0125], ["N", 0.1678, 0.1698, 0.0154], ["N", 0.3358, 0.501, 0.0153], ["N", 0.5025, 0.8387, 0.0133], ["N", 0.4996, 0.3348, 0.0131], ["N", 0.6688, 0.6682, 0.0128], ["N", 0.8363, 0.0056, 0.0148], ["N", 0.6682, 0.17, 0.0146], ["N", 0.8356, 0.5061, 0.0145], ["N", 0.0077, 0.8394, 0.0138], ["N", 0.0023, 0.3387, 0.0143], ["Ga", 0.1669, 0.667, 0.057], ["Ga", 0.3338, 0.0002, 0.0556], ["Ga", 0.1669, 0.1669, 0.0571], ["Ga", 0.334, 0.5, 0.057], ["Ga", 0.5007, 0.8348, 0.0562], ["Ga", 0.4994, 0.3335, 0.0561], ["Ga", 0.6669, 0.6664, 0.056], ["Ga", 0.834, 0.0008, 0.0568], ["Ga", 0.6665, 0.1664, 0.0567], ["Ga", 0.8338, 0.5012, 0.0567], ["Ga", 0.0014, 0.8342, 0.0563], ["Ga", 0.0004, 0.334, 0.0568], ["N", 0.0, 0.5, 0.0704], ["N", 0.1667, 0.8333, 0.0704], ["N", 0.0, 0.0, 0.0704], ["N", 0.1667, 0.3333, 0.0704], ["N", 0.3333, 0.6667, 0.0704], ["N", 0.3333, 0.1667, 0.0704], ["N", 0.5, 0.5, 0.0704], ["N", 0.6667, 0.8333, 0.0704], ["N", 0.5, 0.0, 0.0704], ["N", 0.6667, 0.3333, 0.0704], ["N", 0.8333, 0.6667, 0.0704], ["N", 0.8333, 0.1667, 0.0704], ["Ga", 0.0, 0.5, 0.113], ["Ga", 0.1667, 0.8333, 0.113], ["Ga", 0.0, 0.0, 0.113], ["Ga", 0.1667, 0.3333, 0.113], ["Ga", 0.3333, 0.6667, 0.113], ["Ga", 0.3333, 0.1667, 0.113], ["Ga", 0.5, 0.5, 0.113], ["Ga", 0.6667, 0.8333, 0.113], ["Ga", 0.5, 0.0, 0.113], ["Ga", 0.6667, 0.3333, 0.113], ["Ga", 0.8333, 0.6667, 0.113], ["Ga", 0.8333, 0.1667, 0.113], ["N", 0.1667, 0.6667, 0.1269], ["N", 0.3333, 1.0, 0.1269], ["N", 0.1667, 0.1667, 0.1269], ["N", 0.3333, 0.5, 0.1269], ["N", 0.5, 0.8333, 0.1269], ["N", 0.5, 0.3333, 0.1269], ["N", 0.6667, 0.6667, 0.1269], ["N", 0.8333, 1.0, 0.1269], ["N", 0.6667, 0.1667, 0.1269], ["N", 0.8333, 0.5, 0.1269], ["N", 0.0, 0.8333, 0.1269], ["N", 1.0, 0.3333, 0.1269], ["Ga", 0.1667, 0.6667, 0.1694], ["Ga", 0.3333, 1.0, 0.1694], ["Ga", 0.1667, 0.1667, 0.1694], ["Ga", 0.3333, 0.5, 0.1694], ["Ga", 0.5, 0.8333, 0.1694], ["Ga", 0.5, 0.3333, 0.1694], ["Ga", 0.6667, 0.6667, 0.1694], ["Ga", 0.8333, 1.0, 0.1694], ["Ga", 0.6667, 0.1667, 0.1694], ["Ga", 0.8333, 0.5, 0.1694], ["Ga", 0.0, 0.8333, 0.1694], ["Ga", 1.0, 0.3333, 0.1694], ["N", 0.0, 0.5, 0.1834], ["N", 0.1667, 0.8333, 0.1834], ["N", 0.0, 0.0, 0.1834], ["N", 0.1667, 0.3333, 0.1834], ["N", 0.3333, 0.6667, 0.1834], ["N", 0.3333, 0.1667, 0.1834], ["N", 0.5, 0.5, 0.1834], ["N", 0.6667, 0.8333, 0.1834], ["N", 0.5, 0.0, 0.1834], ["N", 0.6667, 0.3333, 0.1834], ["N", 0.8333, 0.6667, 0.1834], ["N", 0.8333, 0.1667, 0.1834], ["Ga", 0.0, 0.5, 0.2259], ["Ga", 0.1667, 0.8333, 0.2259], ["Ga", 0.0, 0.0, 0.2259], ["Ga", 0.1667, 0.3333, 0.2259], ["Ga", 0.3333, 0.6667, 0.2259], ["Ga", 0.3333, 0.1667, 0.2259], ["Ga", 0.5, 0.5, 0.2259], ["Ga", 0.6667, 0.8333, 0.2259], ["Ga", 0.5, 0.0, 0.2259], ["Ga", 0.6667, 0.3333, 0.2259], ["Ga", 0.8333, 0.6667, 0.2259], ["Ga", 0.8333, 0.1667, 0.2259], ["N", 0.1667, 0.6667, 0.2399], ["N", 0.3333, 1.0, 0.2399], ["N", 0.1667, 0.1667, 0.2399], ["N", 0.3333, 0.5, 0.2399], ["N", 0.5, 0.8333, 0.2399], ["N", 0.5, 0.3333, 0.2399], ["N", 0.6667, 0.6667, 0.2399], ["N", 0.8333, 1.0, 0.2399], ["N", 0.6667, 0.1667, 0.2399], ["N", 0.8333, 0.5, 0.2399], ["N", 0.0, 0.8333, 0.2399], ["N", 1.0, 0.3333, 0.2399], ["H", 0.3333, 1.0, 0.262], ["H", 0.1667, 0.1667, 0.262], ["H", 0.3333, 0.5, 0.262], ["H", 0.5, 0.8333, 0.262], ["H", 0.6667, 0.6667, 0.262], ["H", 0.6667, 0.1667, 0.262], ["H", 0.8333, 0.5, 0.262], ["H", 0.0, 0.8333, 0.262], ["H", 1.0, 0.3333, 0.262], ["O", 0.3659, 0.0082, 0.6986], ["O", 0.4359, 0.1738, 0.8192], ["O", 0.3449, 0.1808, 0.652], ["Ti", 0.1682, 0.5168, 0.674], ["O", 0.694, 0.3452, 0.9622], ["O", 0.4059, 0.8699, 0.9123], ["Ti", 0.4819, 0.6365, 0.6708], ["Ti", 0.8268, 0.3641, 0.9394], ["O", 0.6361, 0.3251, 0.6521], ["Ti", 0.6761, 0.4881, 0.6807], ["Ti", 0.1917, 0.212, 0.671], ["O", 0.703, 0.8711, 0.9619], ["Ti", 0.5594, 0.0577, 0.9204], ["Ti", 0.2002, 0.7926, 0.7752], ["O", 0.2673, 0.5738, 0.9123], ["O", 0.4525, 0.115, 0.7561], ["O", 0.771, 0.9391, 0.6948], ["Ti", 0.2653, 0.9399, 0.8948], ["Ti", 0.3615, 0.1903, 0.7336], ["Ti", 0.4638, 0.781, 0.8369], ["O", 0.0602, 0.7639, 0.7505], ["O", 0.18, 0.049, 0.7368], ["O", 0.3688, 0.3171, 0.7585], ["Mg", 0.8483, 0.4251, 0.878], ["O", 0.4377, 0.0972, 0.9002], ["Ti", 0.2226, 0.3204, 0.7887], ["O", 0.9901, 0.5132, 0.9603], ["O", 0.165, 0.3434, 0.6514], ["O", 0.8073, 0.0994, 0.6503], ["O", 0.2948, 0.7042, 0.8557], ["O", 0.011, 0.5115, 0.6514], ["Ti", 0.5775, 0.3305, 0.8365], ["O", 0.8328, 0.842, 0.6391], ["Mg", 0.6792, 0.7827, 0.726], ["O", 0.588, 0.8039, 0.6492], ["O", 0.6476, 0.1442, 0.7995], ["O", 0.4206, 0.8639, 0.7993], ["O", 0.5311, 0.2971, 0.7022], ["O", 0.1253, 0.6645, 0.8023], ["O", 0.1603, 0.6728, 0.6937], ["O", 0.308, 0.6291, 0.648], ["O", 0.7291, 0.2408, 0.9085], ["O", 0.1742, 0.3399, 0.9615], ["O", 0.2858, 0.1561, 0.961], ["O", 0.4833, 0.3716, 0.8641], ["Ti", 0.1595, 0.1362, 0.9349], ["Ti", 0.0203, 0.3721, 0.7438], ["Mg", 0.1484, 0.7395, 0.8409], ["O", 0.3175, 0.5363, 0.6958], ["O", 0.855, 0.5205, 0.9161], ["O", 0.3348, 0.6465, 0.9623], ["Ti", 0.3172, 0.4682, 0.9407], ["O", 0.83, 0.0521, 0.8103], ["Mg", 0.8322, 0.0165, 0.7689], ["O", 0.3572, 0.4112, 0.818], ["O", 0.695, 0.1246, 0.6975], ["O", 0.8422, 0.1894, 0.9603], ["O", 0.9026, 0.1763, 0.7414], ["O", 0.8669, 0.8773, 0.7488], ["O", 0.0066, 0.3624, 0.7014], ["O", 0.4937, 0.6428, 0.7461], ["Ti", 0.5248, 0.5634, 0.8245], ["Ti", 0.8309, 0.025, 0.9446], ["O", 0.6515, 0.5025, 0.8189], ["O", 0.243, 0.9474, 0.7951], ["Ti", 0.28, 0.7283, 0.9334], ["O", 0.4905, 0.5074, 0.6486], ["O", 0.8242, 0.5298, 0.7], ["O", 0.9992, 0.0315, 0.9613], ["O", 0.0998, 0.7882, 0.6476], ["Mg", 0.3628, 0.4572, 0.7297], ["O", 0.9826, 0.1268, 0.9139], ["Ti", 0.9155, 0.9331, 0.672], ["O", 0.7171, 0.3009, 0.8481], ["Ti", 0.8805, 0.1911, 0.8959], ["O", 0.5865, 0.9581, 0.8489], ["O", 0.1364, 0.7257, 0.9071], ["O", 0.2017, 0.4189, 0.8629], ["Ti", 0.3308, 0.8319, 0.7064], ["O", 0.086, 0.342, 0.807], ["O", 0.1952, 0.4113, 0.7544], ["Mg", 0.0191, 0.1672, 0.8298], ["O", 0.517, 0.0297, 0.6501], ["O", 0.8873, 0.186, 0.8574], ["O", 0.2946, 0.2788, 0.7031], ["O", 0.6156, 0.62, 0.6956], ["O", 0.0162, 0.5397, 0.8534], ["Ti", 0.7265, 0.1084, 0.8303], ["O", 0.5265, 0.038, 0.9583], ["Ti", 0.4861, 0.1704, 0.6728], ["Ti", 0.019, 0.8852, 0.7333], ["O", 0.9885, 0.3853, 0.9012], ["O", 0.3296, 0.7907, 0.7463], ["O", 0.0217, 0.1193, 0.6924], ["O", 0.7175, 0.0196, 0.9128], ["O", 0.1742, 0.1631, 0.856], ["O", 0.5172, 0.6614, 0.8552], ["Ti", 0.4597, 0.0588, 0.7915], ["O", 0.9691, 0.825, 0.6942], ["O", 0.2128, 0.9233, 0.8575], ["O", 0.4697, 0.4982, 0.9594], ["O", 0.2797, 0.3174, 0.9117], ["O", 0.8883, 0.708, 0.9607], ["Ti", 0.2971, 0.3237, 0.8706], ["O", 0.1365, 0.1405, 0.7987], ["O", 0.8136, 0.6042, 0.6507], ["O", 0.0754, 0.0436, 0.6479], ["O", 0.5161, 0.702, 0.8031], ["O", 0.6404, 0.9121, 0.7549], ["O", 0.1568, 0.9965, 0.9135], ["Mg", 0.228, 0.0646, 0.8259], ["Ti", 0.9854, 0.6546, 0.6714], ["Ti", 0.8777, 0.1636, 0.7014], ["O", 0.4807, 0.8251, 0.6949], ["Ti", 0.1537, 0.5325, 0.8779], ["O", 0.9489, 0.4362, 0.7677], ["Ti", 0.6374, 0.9809, 0.6707], ["Ti", 0.4832, 0.7746, 0.7666], ["O", 0.1788, 0.7888, 0.9598], ["Ti", 0.9916, 0.6643, 0.9391], ["Mg", 0.0096, 0.4667, 0.8087]]}, "structure_after_r2scan": {"lattice_angstrom": [[9.567, 5.524, 0.0], [-9.567, 5.524, 0.0], [0.0, 0.0, 45.982]], "sites_fractional": [["Ga", 0.9974, 0.4991, 0.6102], ["Ga", 0.1588, 0.8271, 0.6094], ["Ga", 0.9957, 0.9924, 0.6099], ["Ga", 0.1642, 0.3326, 0.6095], ["Ga", 0.3325, 0.6652, 0.6083], ["Ga", 0.3302, 0.1643, 0.6101], ["Ga", 0.4955, 0.4956, 0.6079], ["Ga", 0.6731, 0.8289, 0.6117], ["Ga", 0.4991, 0.9987, 0.6091], ["Ga", 0.6654, 0.3338, 0.6114], ["Ga", 0.8296, 0.6707, 0.6123], ["Ga", 0.8291, 0.1583, 0.6117], ["N", 0.1648, 0.6638, 0.5957], ["N", 0.329, 0.9962, 0.5973], ["N", 0.1663, 0.1672, 0.596], ["N", 0.3295, 0.4967, 0.5951], ["N", 0.5003, 0.833, 0.5961], ["N", 0.4978, 0.3291, 0.5962], ["N", 0.6624, 0.661, 0.5957], ["N", 0.8323, 0.9992, 0.5954], ["N", 0.6672, 0.1678, 0.597], ["N", 0.8313, 0.4993, 0.597], ["N", 0.9968, 0.8291, 0.595], ["N", 0.9948, 0.3293, 0.5977], ["Ga", 0.1662, 0.6663, 0.5535], ["Ga", 0.3325, 0.9993, 0.554], ["Ga", 0.1666, 0.1668, 0.5538], ["Ga", 0.3328, 0.4994, 0.5531], ["Ga", 0.5008, 0.8335, 0.5539], ["Ga", 0.5001, 0.3327, 0.5538], ["Ga", 0.6672, 0.6669, 0.5538], ["Ga", 0.833, 0.9999, 0.5537], ["Ga", 0.6677, 0.1676, 0.5543], ["Ga", 0.8328, 0.5003, 0.5545], ["Ga", 0.9988, 0.8325, 0.5534], ["Ga", 0.9987, 0.3324, 0.5543], ["N", 0.0, 0.5, 0.5398], ["N", 0.1667, 0.8333, 0.5398], ["N", 0.0, 0.0, 0.5398], ["N", 0.1667, 0.3333, 0.5398], ["N", 0.3333, 0.6667, 0.5398], ["N", 0.3333, 0.1667, 0.5398], ["N", 0.5, 0.5, 0.5398], ["N", 0.6667, 0.8333, 0.5398], ["N", 0.5, 0.0, 0.5398], ["N", 0.6667, 0.3333, 0.5398], ["N", 0.8333, 0.6667, 0.5398], ["N", 0.8333, 0.1667, 0.5398], ["Ga", 0.0, 0.5, 0.4972], ["Ga", 0.1667, 0.8333, 0.4972], ["Ga", 0.0, 0.0, 0.4972], ["Ga", 0.1667, 0.3333, 0.4972], ["Ga", 0.3333, 0.6667, 0.4972], ["Ga", 0.3333, 0.1667, 0.4972], ["Ga", 0.5, 0.5, 0.4972], ["Ga", 0.6667, 0.8333, 0.4972], ["Ga", 0.5, 0.0, 0.4972], ["Ga", 0.6667, 0.3333, 0.4972], ["Ga", 0.8333, 0.6667, 0.4972], ["Ga", 0.8333, 0.1667, 0.4972], ["N", 0.1667, 0.6667, 0.4833], ["N", 0.3333, 1.0, 0.4833], ["N", 0.1667, 0.1667, 0.4833], ["N", 0.3333, 0.5, 0.4833], ["N", 0.5, 0.8333, 0.4833], ["N", 0.5, 0.3333, 0.4833], ["N", 0.6667, 0.6667, 0.4833], ["N", 0.8333, 1.0, 0.4833], ["N", 0.6667, 0.1667, 0.4833], ["N", 0.8333, 0.5, 0.4833], ["N", 0.0, 0.8333, 0.4833], ["N", 1.0, 0.3333, 0.4833], ["Ga", 0.1667, 0.6667, 0.4407], ["Ga", 0.3333, 1.0, 0.4407], ["Ga", 0.1667, 0.1667, 0.4407], ["Ga", 0.3333, 0.5, 0.4407], ["Ga", 0.5, 0.8333, 0.4407], ["Ga", 0.5, 0.3333, 0.4407], ["Ga", 0.6667, 0.6667, 0.4407], ["Ga", 0.8333, 1.0, 0.4407], ["Ga", 0.6667, 0.1667, 0.4407], ["Ga", 0.8333, 0.5, 0.4407], ["Ga", 0.0, 0.8333, 0.4407], ["Ga", 1.0, 0.3333, 0.4407], ["N", 0.0, 0.5, 0.4268], ["N", 0.1667, 0.8333, 0.4268], ["N", 0.0, 0.0, 0.4268], ["N", 0.1667, 0.3333, 0.4268], ["N", 0.3333, 0.6667, 0.4268], ["N", 0.3333, 0.1667, 0.4268], ["N", 0.5, 0.5, 0.4268], ["N", 0.6667, 0.8333, 0.4268], ["N", 0.5, 0.0, 0.4268], ["N", 0.6667, 0.3333, 0.4268], ["N", 0.8333, 0.6667, 0.4268], ["N", 0.8333, 0.1667, 0.4268], ["Ga", 0.0, 0.5, 0.3843], ["Ga", 0.1667, 0.8333, 0.3843], ["Ga", 0.0, 0.0, 0.3843], ["Ga", 0.1667, 0.3333, 0.3843], ["Ga", 0.3333, 0.6667, 0.3843], ["Ga", 0.3333, 0.1667, 0.3843], ["Ga", 0.5, 0.5, 0.3843], ["Ga", 0.6667, 0.8333, 0.3843], ["Ga", 0.5, 0.0, 0.3843], ["Ga", 0.6667, 0.3333, 0.3843], ["Ga", 0.8333, 0.6667, 0.3843], ["Ga", 0.8333, 0.1667, 0.3843], ["N", 0.1667, 0.6667, 0.3703], ["N", 0.3333, 1.0, 0.3703], ["N", 0.1667, 0.1667, 0.3703], ["N", 0.3333, 0.5, 0.3703], ["N", 0.5, 0.8333, 0.3703], ["N", 0.5, 0.3333, 0.3703], ["N", 0.6667, 0.6667, 0.3703], ["N", 0.8333, 1.0, 0.3703], ["N", 0.6667, 0.1667, 0.3703], ["N", 0.8333, 0.5, 0.3703], ["N", 0.0, 0.8333, 0.3703], ["N", 1.0, 0.3333, 0.3703], ["H", 0.3333, 1.0, 0.3482], ["H", 0.1667, 0.1667, 0.3482], ["H", 0.3333, 0.5, 0.3482], ["H", 0.5, 0.8333, 0.3482], ["H", 0.6667, 0.6667, 0.3482], ["H", 0.6667, 0.1667, 0.3482], ["H", 0.8333, 0.5, 0.3482], ["H", 0.0, 0.8333, 0.3482], ["H", 1.0, 0.3333, 0.3482], ["Ga", 0.002, 0.5035, 0.0012], ["Ga", 0.1717, 0.8315, 0.9988], ["Ga", 0.0036, 0.0038, 0.0011], ["Ga", 0.1682, 0.3339, 0.0016], ["Ga", 0.3354, 0.6649, 0.0021], ["Ga", 0.3308, 0.1668, 0.9993], ["Ga", 0.4994, 0.5003, 0.9989], ["Ga", 0.6698, 0.8361, 0.0004], ["Ga", 0.505, 0.0057, 0.9983], ["Ga", 0.6682, 0.3363, 0.0015], ["Ga", 0.839, 0.6726, 0.9996], ["Ga", 0.8355, 0.1717, 0.0012], ["N", 0.1689, 0.6665, 0.0148], ["N", 0.336, 0.001, 0.0125], ["N", 0.1679, 0.1688, 0.0152], ["N", 0.3356, 0.4995, 0.0153], ["N", 0.5022, 0.8371, 0.0132], ["N", 0.4993, 0.3336, 0.0131], ["N", 0.6687, 0.6671, 0.0128], ["N", 0.8363, 0.0045, 0.0147], ["N", 0.6682, 0.1691, 0.0144], ["N", 0.8356, 0.5047, 0.0144], ["N", 0.0076, 0.838, 0.0136], ["N", 0.0022, 0.3374, 0.0142], ["Ga", 0.1668, 0.6668, 0.0568], ["Ga", 0.3337, 1.0, 0.0556], ["Ga", 0.1669, 0.1668, 0.0569], ["Ga", 0.3338, 0.4997, 0.057], ["Ga", 0.5006, 0.8347, 0.0561], ["Ga", 0.4993, 0.3333, 0.056], ["Ga", 0.6668, 0.6663, 0.0559], ["Ga", 0.834, 0.0008, 0.0567], ["Ga", 0.6664, 0.1664, 0.0566], ["Ga", 0.8337, 0.501, 0.0566], ["Ga", 0.0015, 0.8341, 0.0562], ["Ga", 0.0004, 0.3339, 0.0567], ["N", 0.0, 0.5, 0.0704], ["N", 0.1667, 0.8333, 0.0704], ["N", 0.0, 0.0, 0.0704], ["N", 0.1667, 0.3333, 0.0704], ["N", 0.3333, 0.6667, 0.0704], ["N", 0.3333, 0.1667, 0.0704], ["N", 0.5, 0.5, 0.0704], ["N", 0.6667, 0.8333, 0.0704], ["N", 0.5, 0.0, 0.0704], ["N", 0.6667, 0.3333, 0.0704], ["N", 0.8333, 0.6667, 0.0704], ["N", 0.8333, 0.1667, 0.0704], ["Ga", 0.0, 0.5, 0.113], ["Ga", 0.1667, 0.8333, 0.113], ["Ga", 0.0, 0.0, 0.113], ["Ga", 0.1667, 0.3333, 0.113], ["Ga", 0.3333, 0.6667, 0.113], ["Ga", 0.3333, 0.1667, 0.113], ["Ga", 0.5, 0.5, 0.113], ["Ga", 0.6667, 0.8333, 0.113], ["Ga", 0.5, 0.0, 0.113], ["Ga", 0.6667, 0.3333, 0.113], ["Ga", 0.8333, 0.6667, 0.113], ["Ga", 0.8333, 0.1667, 0.113], ["N", 0.1667, 0.6667, 0.1269], ["N", 0.3333, 1.0, 0.1269], ["N", 0.1667, 0.1667, 0.1269], ["N", 0.3333, 0.5, 0.1269], ["N", 0.5, 0.8333, 0.1269], ["N", 0.5, 0.3333, 0.1269], ["N", 0.6667, 0.6667, 0.1269], ["N", 0.8333, 1.0, 0.1269], ["N", 0.6667, 0.1667, 0.1269], ["N", 0.8333, 0.5, 0.1269], ["N", 0.0, 0.8333, 0.1269], ["N", 1.0, 0.3333, 0.1269], ["Ga", 0.1667, 0.6667, 0.1694], ["Ga", 0.3333, 1.0, 0.1694], ["Ga", 0.1667, 0.1667, 0.1694], ["Ga", 0.3333, 0.5, 0.1694], ["Ga", 0.5, 0.8333, 0.1694], ["Ga", 0.5, 0.3333, 0.1694], ["Ga", 0.6667, 0.6667, 0.1694], ["Ga", 0.8333, 1.0, 0.1694], ["Ga", 0.6667, 0.1667, 0.1694], ["Ga", 0.8333, 0.5, 0.1694], ["Ga", 0.0, 0.8333, 0.1694], ["Ga", 1.0, 0.3333, 0.1694], ["N", 0.0, 0.5, 0.1834], ["N", 0.1667, 0.8333, 0.1834], ["N", 0.0, 0.0, 0.1834], ["N", 0.1667, 0.3333, 0.1834], ["N", 0.3333, 0.6667, 0.1834], ["N", 0.3333, 0.1667, 0.1834], ["N", 0.5, 0.5, 0.1834], ["N", 0.6667, 0.8333, 0.1834], ["N", 0.5, 0.0, 0.1834], ["N", 0.6667, 0.3333, 0.1834], ["N", 0.8333, 0.6667, 0.1834], ["N", 0.8333, 0.1667, 0.1834], ["Ga", 0.0, 0.5, 0.2259], ["Ga", 0.1667, 0.8333, 0.2259], ["Ga", 0.0, 0.0, 0.2259], ["Ga", 0.1667, 0.3333, 0.2259], ["Ga", 0.3333, 0.6667, 0.2259], ["Ga", 0.3333, 0.1667, 0.2259], ["Ga", 0.5, 0.5, 0.2259], ["Ga", 0.6667, 0.8333, 0.2259], ["Ga", 0.5, 0.0, 0.2259], ["Ga", 0.6667, 0.3333, 0.2259], ["Ga", 0.8333, 0.6667, 0.2259], ["Ga", 0.8333, 0.1667, 0.2259], ["N", 0.1667, 0.6667, 0.2399], ["N", 0.3333, 1.0, 0.2399], ["N", 0.1667, 0.1667, 0.2399], ["N", 0.3333, 0.5, 0.2399], ["N", 0.5, 0.8333, 0.2399], ["N", 0.5, 0.3333, 0.2399], ["N", 0.6667, 0.6667, 0.2399], ["N", 0.8333, 1.0, 0.2399], ["N", 0.6667, 0.1667, 0.2399], ["N", 0.8333, 0.5, 0.2399], ["N", 0.0, 0.8333, 0.2399], ["N", 1.0, 0.3333, 0.2399], ["H", 0.3333, 1.0, 0.262], ["H", 0.1667, 0.1667, 0.262], ["H", 0.3333, 0.5, 0.262], ["H", 0.5, 0.8333, 0.262], ["H", 0.6667, 0.6667, 0.262], ["H", 0.6667, 0.1667, 0.262], ["H", 0.8333, 0.5, 0.262], ["H", 0.0, 0.8333, 0.262], ["H", 1.0, 0.3333, 0.262], ["O", 0.3624, 0.0016, 0.6985], ["O", 0.4319, 0.1594, 0.8197], ["O", 0.3441, 0.1764, 0.6518], ["Ti", 0.1679, 0.5104, 0.6738], ["O", 0.69, 0.3433, 0.9618], ["O", 0.4091, 0.8617, 0.9123], ["Ti", 0.4808, 0.6284, 0.6705], ["Ti", 0.8219, 0.3606, 0.9391], ["O", 0.6338, 0.3199, 0.6522], ["Ti", 0.6768, 0.4821, 0.6808], ["Ti", 0.1874, 0.2033, 0.6707], ["O", 0.7023, 0.8674, 0.9616], ["Ti", 0.5584, 0.0502, 0.9204], ["Ti", 0.1926, 0.7793, 0.774], ["O", 0.2666, 0.5677, 0.9122], ["O", 0.4398, 0.0938, 0.757], ["O", 0.767, 0.9302, 0.6943], ["Ti", 0.263, 0.9298, 0.8953], ["Ti", 0.3572, 0.1776, 0.7336], ["Ti", 0.4687, 0.7706, 0.8363], ["O", 0.0472, 0.746, 0.7508], ["O", 0.1747, 0.0336, 0.7372], ["O", 0.3651, 0.3041, 0.7587], ["Mg", 0.8543, 0.4262, 0.877], ["O", 0.4387, 0.0879, 0.8996], ["Ti", 0.2189, 0.3046, 0.7893], ["O", 0.9887, 0.5074, 0.96], ["O", 0.1629, 0.3366, 0.6512], ["O", 0.8065, 0.0981, 0.6509], ["O", 0.3005, 0.6979, 0.8549], ["O", 0.0104, 0.506, 0.6512], ["Ti", 0.5764, 0.3158, 0.8369], ["O", 0.832, 0.8377, 0.6389], ["Mg", 0.6736, 0.7731, 0.7255], ["O", 0.5855, 0.7969, 0.6489], ["O", 0.6442, 0.1346, 0.7996], ["O", 0.4247, 0.853, 0.7998], ["O", 0.5289, 0.2886, 0.7026], ["O", 0.1341, 0.6457, 0.7998], ["O", 0.1595, 0.666, 0.6936], ["O", 0.3065, 0.6233, 0.648], ["O", 0.7298, 0.2357, 0.9087], ["O", 0.1726, 0.3346, 0.9612], ["O", 0.2866, 0.1521, 0.9607], ["O", 0.4834, 0.355, 0.8649], ["Ti", 0.1594, 0.1314, 0.9348], ["Ti", 0.0126, 0.3567, 0.7441], ["Mg", 0.1627, 0.7393, 0.8371], ["O", 0.3151, 0.525, 0.6954], ["O", 0.8569, 0.517, 0.9154], ["O", 0.3319, 0.6395, 0.9625], ["Ti", 0.3162, 0.4607, 0.9403], ["O", 0.8287, 0.0435, 0.8095], ["Mg", 0.8251, 0.0071, 0.768], ["O", 0.3552, 0.3909, 0.8192], ["O", 0.6886, 0.1152, 0.6976], ["O", 0.8407, 0.1848, 0.9601], ["O", 0.8969, 0.1634, 0.7401], ["O", 0.8602, 0.8662, 0.7486], ["O", 0.0026, 0.3559, 0.7015], ["O", 0.4848, 0.6299, 0.7451], ["Ti", 0.522, 0.5478, 0.8241], ["Ti", 0.8312, 0.0218, 0.9446], ["O", 0.6484, 0.4866, 0.8189], ["O", 0.2352, 0.923, 0.7982], ["Ti", 0.2803, 0.7214, 0.9333], ["O", 0.488, 0.5009, 0.6481], ["O", 0.8253, 0.5227, 0.6998], ["O", 0.9992, 0.0278, 0.9612], ["O", 0.0995, 0.7832, 0.6476], ["Mg", 0.3525, 0.4412, 0.7298], ["O", 0.984, 0.1238, 0.914], ["Ti", 0.9127, 0.9248, 0.6722], ["O", 0.7209, 0.2927, 0.8482], ["Ti", 0.881, 0.1869, 0.8957], ["O", 0.5911, 0.9473, 0.8486], ["O", 0.1379, 0.7202, 0.9071], ["O", 0.2087, 0.415, 0.8629], ["Ti", 0.3282, 0.8257, 0.7062], ["O", 0.0869, 0.3288, 0.8082], ["O", 0.1867, 0.3927, 0.7549], ["Mg", 0.0165, 0.1523, 0.8301], ["O", 0.5148, 0.023, 0.6499], ["O", 0.8865, 0.1737, 0.8573], ["O", 0.2888, 0.2633, 0.7034], ["O", 0.6158, 0.6145, 0.695], ["O", 0.0226, 0.5371, 0.852], ["Ti", 0.7271, 0.1003, 0.83], ["O", 0.5245, 0.032, 0.9582], ["Ti", 0.4842, 0.1653, 0.6728], ["Ti", 0.0118, 0.8723, 0.7337], ["O", 0.9893, 0.3811, 0.8993], ["O", 0.3254, 0.7821, 0.7461], ["O", 0.0163, 0.1118, 0.6916], ["O", 0.719, 0.0149, 0.9125], ["O", 0.1731, 0.1534, 0.8565], ["O", 0.522, 0.6502, 0.8547], ["Ti", 0.4559, 0.0435, 0.7924], ["O", 0.9673, 0.8174, 0.6944], ["O", 0.2114, 0.9117, 0.8582], ["O", 0.4685, 0.4928, 0.9593], ["O", 0.2796, 0.3105, 0.9118], ["O", 0.886, 0.7008, 0.9606], ["Ti", 0.2989, 0.3144, 0.8704], ["O", 0.1332, 0.1245, 0.799], ["O", 0.8127, 0.5991, 0.6509], ["O", 0.0747, 0.0363, 0.6479], ["O", 0.5081, 0.6816, 0.8023], ["O", 0.6331, 0.8979, 0.7547], ["O", 0.1568, 0.9913, 0.9133], ["Mg", 0.2265, 0.053, 0.8269], ["Ti", 0.9849, 0.6483, 0.671], ["Ti", 0.8737, 0.1592, 0.6996], ["O", 0.4771, 0.818, 0.6947], ["Ti", 0.1575, 0.5277, 0.8771], ["O", 0.9367, 0.412, 0.769], ["Ti", 0.6332, 0.9728, 0.6706], ["Ti", 0.4762, 0.76, 0.7664], ["O", 0.1777, 0.7846, 0.9596], ["Ti", 0.9914, 0.6592, 0.9392], ["Mg", 0.0104, 0.4531, 0.8089]]}, "definitions": "The barrier for holes is the channel's valence edge less the insulator's, and that for electrons is the insulator's conduction edge less the channel's. By our own rule, the glass's valence edge passes over one filled level for every 20 anions, which in oxides usually puts it 0.2 to 0.7 eV under the highest, and with nitrogen can put it further. Its conduction edge passes over up to as many empty levels that are spread over fewer than ten atoms.", "run_times": ["r²SCAN and HSE06 on the channel's crystal (4 atoms): 11 s on 16 vCPUs (Intel Xeon).", "melt, quench and vibrations of the glass with PET-MAD, 6 runs (112 atoms): 972 to 2,424 s each on 4 vCPUs (AMD EPYC, Intel Xeon).", "r²SCAN relaxation of the glass in the DFT code, 6 runs (112 atoms): 148 to 806 s each on 16 vCPUs (AMD EPYC).", "levels of the glass in the DFT code, once with HSE06 and twice with dielectric-dependent PBE0, 6 runs (112 atoms): 353 to 775 s each on 16 vCPUs (AMD EPYC, Intel Xeon).", "melt and quench of the insulator on the channel with PET-MAD, 10 runs (289 atoms): 907 to 1,509 s each on 16 vCPUs (AMD EPYC, Intel Xeon).", "r²SCAN relaxation of the stack in the DFT code, 10 runs (379 atoms): 307 to 1,224 s each on 16 vCPUs (AMD EPYC, Intel Xeon)."]}